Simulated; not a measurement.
{"formula": "PrMn2", "space_group": "P6_3/mmc", "property": "electric field gradients and quadrupole couplings", "method": {"name": "r²SCAN", "program": "our DFT code", "known_error": "In our tests on 74 crystals, none a known magnet or with a U, 83 quadrupole couplings lay typically 10% from the measured ones, but small ones can be far off, and in four salts with nearly degenerate d orbitals Fe's Mössbauer splittings were mostly 1.6 to 3 times too large."}, "notes": ["The gradients are for atoms at rest. Vzz is the tensor's principal value of largest size. A coupling is the size of eQVzz/h, for the isotope's tabulated quadrupole moment Q (Stone, IAEA, INDC(NDS)-0833, 2021). A site's number counts its element's sites in the structure's order.", "In our tests on five metals of lanthanides with 4f in the core, each relaxed in both codes, our DFT code's and VASP's gradients at atoms other than the lanthanide and Pt differed by up to a quarter, and small ones and their asymmetries by more.", "Any hyperfine field from the 4f moments of Pr is left out.", "The remaining notes are on the crystal's structure and ground state.", "Pr is calculated as trivalent, with its 4f electrons held in the core, so their moment and levels are left out. Its PAW file is pslibrary's, regenerated with an added f projector that was set by agreement with VASP.", "A non-collinear magnetic order, of which none was calculated, may be lower.", "r²SCAN can give a metal moments that are too large, or that the real one lacks, and can choose the wrong order.", "r²SCAN's large moments on Mn made several metals' volumes over 5% too large in our tests."], "caution": "The crystal's structure or ground state is in some doubt; see the notes after the results.", "values": {"sites": {"Pr": {"Vzz_1e21_V_per_m2": null}, "Mn1": {"Vzz_1e21_V_per_m2": -2.72, "asymmetry": 0.48, "Vzz_axis": "at 40° to its shortest bond (to Mn)", "isotope": "55Mn", "quadrupole_coupling_size_MHz": 21.7, "highest_NQR_line_MHz": 6.25}, "Mn2": {"Vzz_1e21_V_per_m2": -2.21, "asymmetry": 0.24, "Vzz_axis": "at right angles to c", "isotope": "55Mn", "quadrupole_coupling_size_MHz": 17.6, "highest_NQR_line_MHz": 5.22}}}, "structure": {"cell": {"a": 5.704, "c": 9.28}, "sites": [["Pr", "4f", "1/3", "2/3", 0.0646], ["Mn", "2a", 0, 0, 0], ["Mn", "6h", 0.8359, 0.6718, 0.25]], "relaxed_in": "r²SCAN", "starting_structure": "a calculated one from the Materials Project"}, "ground_state": {"method": "r²SCAN", "program": "our DFT code", "energy_above_hull_meV_per_atom": 38, "magnetic_order_without_4f_moments": "ferrimagnetic", "kind_of_order_is_decided_in_this_method": false}, "notes_on_the_results": {"notes": ["In 10²¹ V/m², Vzz comes out as −3.64 (asymmetry 0.57) at Pr. That isn't given as a value, since the 4f electrons are frozen as a round shell, which leaves out their own gradient.", "By Löwdin's projections, Mn1's d orbitals hold 5.45 electrons, and dxy + dx²−y² − (dxz + dyz)/2 − dz² is −0.04, with z along the axis of Vzz; Mn2's d orbitals hold 5.43 electrons, and dxy + dx²−y² − (dxz + dyz)/2 − dz² is −0.02, with z along the axis of Vzz. These counts move charge from anions to cations, so they compare only between sites with like neighbours, and to about 0.03 electron. A positive imbalance makes Vzz more positive, but uneven p orbitals, which aren't counted, often outweigh it.", "The gradients are those of the magnetic state, whose order, uneven filling of the orbitals or slight distortion can give a site a gradient or an asymmetry that the structure's symmetry forbids. Where it makes a site's atoms differ, the largest is given. Vzz runs from −2.21 to −0.52 at Mn2. An NQR line leaves out the hyperfine field of that order, which would split it.", "The remaining notes are on the crystal's structure and ground state.", "In its magnetic order, a distortion strains the crystal by up to 1.5% and shifts atoms by up to 0.09 Å, which is averaged out in the structure that is given."]}, "run_times": {"this_property": ["Our DFT code, r²SCAN single point with electric field gradients, 2 runs (12 atoms, spin-polarised): 76 s (400 k-points) and 2.1 min (768 k-points) on 16 vCPUs (AMD EPYC).", "Our DFT code, r²SCAN single point (12 atoms, 400 k-points, spin-polarised): 84 s on 16 vCPUs (AMD EPYC).", "Together these used 76 vCPU-minutes."]}}